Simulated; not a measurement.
{"formula": "CuAsTeO6", "space_group": "P-31c", "property": "plasma frequency and Fermi velocity", "method": {"name": "r²SCAN+U (U = 3 eV on Cu)", "program": "The DFT code and BoltzTraP2 26.3.1", "known_error": "In our tests on 28 metals, its plasma frequencies missed the measured ones by 13% in the median and were mostly too high, most of all in the magnets Fe and FeSn, at 1.7 and 2.6 times the measured."}, "notes": ["BoltzTraP2 interpolated the bands from 360 irreducible k-points. The sums over the Fermi surface are at 300 K, without spin–orbit coupling. The plasma frequency is Drude's, unscreened. All electrons are taken to have one mean free path λ, which isn't calculated. Correlations that make electrons heavier are left out."], "caution": "Some of these results are doubtful; see the notes after them.", "structure": {"cell": {"a": 4.997, "c": 9.517}, "sites": [["Cu", "2b", 0, 0, 0], ["As", "2c", "1/3", "2/3", 0.25], ["Te", "2d", "2/3", "1/3", 0.25], ["O", "12i", 0.0139, 0.376, 0.1401]], "relaxed_in": "r²SCAN+U (U = 3 eV on Cu)", "starting_structure": "a calculated one from the Alexandria database"}, "values": {"plasma_frequency_eV": 0.39, "rms_fermi_velocity_1e5_m_per_s": 1.81, "resistivity_times_mean_free_path_1e-16_ohm_m2": 795, "lowest_plasma_frequency_eV": 0.35, "highest_plasma_frequency_eV": 0.41, "resistivity_times_mean_free_path_along_best_axis_1e-16_ohm_m2": 773, "resistivity_times_mean_free_path_along_worst_axis_1e-16_ohm_m2": 843}, "ground_state": {"method": "r²SCAN+U", "program": "dft", "energy_above_hull_meV_per_atom": 91, "magnetic_order": "none"}, "notes_on_the_results": {"notes": ["The plasma frequency is 0.41 eV in the ab plane and 0.35 along c, with a root mean square of 0.39. On their own k-mesh, these sums have 0.020 states per eV and atom at the Fermi level.", "The resistivity times λ is 773 × 10⁻¹⁶ Ω m² in the ab plane and 843 along c, with a harmonic mean of 795.", "In this method it has few carriers, whose number rests on a slight overlap of the bands, so these figures are only rough.", "The remaining notes are on the crystal's structure and ground state.", "The crystal comes out as a metal with its U, which suits insulators: a U favours moments, and an order of charges or orbitals that would open a gap can be missed."]}, "run_times": {"this_property": ["r²SCAN+U single point with band energies, 5 runs (18 atoms, 600 k-points): from 12 s (bands at 58 k-points) to 33 s (bands at 320 k-points) on 16 vCPUs (AMD EPYC), summing to 1.8 min.", "BoltzTraP2, band interpolation and Boltzmann transport, 3 runs (18 atoms, 5 bands): from 3 s (58 irreducible k-points) to 5 s (360 irreducible k-points) on 4 vCPUs (AMD EPYC), summing to 11 s.", "Together these used 30 vCPU-minutes."]}}